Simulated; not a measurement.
{"formula": "Sr3IrO6", "space_group": "P2_1/c", "property": "lattice thermal conductivity", "of": {"temperature_K": 300}, "method": {"name": "the phonons' Boltzmann equation by relaxation times, with three-phonon and isotope scattering but none by spins, and wave-like tunnelling between branches, on forces from r²SCAN", "program": "The DFT code and phono3py 4.13, with our own scripts for the force constants", "known_error": "In our tests near 300 K, some in PBEsol, crystals that were too anharmonic for this method or had imaginary modes came out at 0.3 to 4 times the measured value."}, "notes": ["The crystal is taken as perfectly ordered, and any mixing of its elements on one kind of site, as in a solid solution, would usually lower the conductivity, and greatly if their masses differ widely.", "The forces are those of the antiferromagnetic state that was calculated, at 0 K. Heat that the spins carry is left out, and so is their scattering of phonons. That scattering would lower the lattice's part, above all where the spins are disordered. In our test at 300 K, MnF₂, MnO and MnTe, and NiO and Fe₂O₃ with a U, came out at 0.7 to 1.4 times their measured conductivities, but Cr₂O₃ at 3.4 times.", "An element's sites are numbered in the order in which the structure lists them.", "Wavevectors q are in the reciprocal axes of the conventional cell.", "The values leave out spin–orbit coupling.", "The remaining notes are on the crystal's structure and ground state.", "With spin–orbit coupling a gap in r²SCAN is usually too narrow, so it needn't be nearer the real one than the gap without.", "The magnetic orders were compared without spin–orbit coupling, which is strong on Ir, and can change which is lowest.", "r²SCAN can choose the wrong magnetic order, or give one to a crystal that really has none."], "caution": "Some of these results are doubtful; see the notes after them.", "values": {"conductivity_W_per_m_K": null}, "structure": {"cell": {"a": 5.817, "b": 6.055, "c": 10.133, "beta": 124.63}, "sites": [["Sr", "2a", 0, 0, 0], ["Sr", "4e", 0.263, 0.0536, 0.7477], ["Ir", "2d", 0.5, 0, 0.5], ["O", "4e", 0.1819, 0.0416, 0.2812], ["O", "4e", 0.2764, 0.6765, 0.0455], ["O", "4e", 0.3919, 0.2355, 0.0608]], "relaxed_in": "r²SCAN", "starting_structure": "a calculated one from the Open Quantum Materials Database"}, "ground_state": {"method": "r²SCAN", "program": "dft", "energy_above_hull_meV_per_atom": 14, "magnetic_order": "antiferromagnetic"}, "notes_on_the_results": {"notes": ["The conductivity isn't settled, since the fitted force constants give imaginary phonons, among them one of 8i cm⁻¹ at q = (1/2, 0, 0) (in the Brillouin zone of P2_1/c), with 67% of its kinetic energy on Sr (38% on Sr2 and 29% on Sr1) and 33% on O (16% on O1 and 11% on O3), which may be the fit's error or a real instability.", "With the imaginary modes simply left out, phono3py gives 2.0 W/(m K) at 300 K, as a mean over directions, with principal values from 1.8 to 2.2. That is by relaxation times and tunnelling, and without four-phonon scattering. It may be far off, and counts as no value. In our test in DFT, five real crystals with modes of up to 110i cm⁻¹ came out at 0.3 to 1.9 times their measured conductivities.", "Its harmonic spectrum, by frozen waves, leaves it unsettled whether any mode is imaginary. The lowest came out at 7i cm⁻¹ at q = (1/2, 0, 0).", "The remaining notes are on the crystal's structure and ground state.", "The crystal lies 14 meV per atom above another structure of this formula, one built by analogy with a form of Sr₃WO₆, in space group P1.", "Without a U, the gap in r²SCAN of a compound with moments on an open d shell can be several times too narrow."]}, "run_times": {"this_property": ["Drawing of randomly displaced supercells: 3 s on 4 vCPUs (AMD EPYC).", "r²SCAN single point, 74 runs (spin-polarised): from 15 s (60 atoms, 6 k-points) to 87 s (100 atoms, 12 k-points) on 16 vCPUs, summing to 47 min.", "PBEsol+U single point, 2 runs (20 atoms, spin-polarised): 18 s (36 k-points) and 92 s (140 k-points) on 4 vCPUs (Intel Xeon).", "PBEsol+U single point (20 atoms, 192 k-points, spin-polarised): 4 s on one H100 GPU.", "PBEsol+U relaxation (20 atoms, 72 k-points, spin-polarised, 5 steps): 45 s on 4 vCPUs (Intel Xeon 6975P-C).", "PBEsol+U single point with band energies, 2 runs (20 atoms, 140 k-points, spin-polarised): 1.7 min (bands at 67 k-points) and 2.4 min (bands at 240 k-points) on 4 vCPUs (Intel Xeon 6975P-C).", "PBEsol+U single point with band energies (20 atoms, 140 k-points, bands at 15 k-points, spin-polarised): 26 s on 16 vCPUs (Intel Xeon).", "PBEsol+U DFPT permittivity and Born charges with their ground state (20 atoms, 140 k-points, 192-point k-mesh for the field's response in a reduced basis, spin-polarised): 4.3 min on one H100 GPU.", "phono3py, harmonic phonons, after a fit of force constants to given forces (20 atoms, 315 q-points): 75 s on 16 vCPUs (AMD EPYC).", "phono3py, phonon Boltzmann transport by relaxation times with three-phonon scattering, after a fit of force constants to given forces (20 atoms, 315 q-points): 2.8 min on 16 vCPUs (AMD EPYC).", "Together these used 14 vCPU-hours and 4.4 min of an H100."]}}